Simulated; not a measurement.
{"formula": "BaPtAl2", "space_group": "R-3m", "property": "plasma frequency and Fermi velocity", "method": {"name": "r²SCAN", "program": "The DFT code and BoltzTraP2 26.3.1", "known_error": "In our tests on 28 metals, its plasma frequencies missed the measured ones by 13% in the median and were mostly too high, most of all in the magnets Fe and FeSn, at 1.7 and 2.6 times the measured."}, "notes": ["BoltzTraP2 interpolated the bands from 517 irreducible k-points. The sums over the Fermi surface are at 300 K, without spin–orbit coupling. The plasma frequency is Drude's, unscreened. All electrons are taken to have one mean free path λ, which isn't calculated. Correlations that make electrons heavier are left out.", "These are the figures of the magnetic order that is given, and can change much with that order.", "The remaining notes are on the crystal's structure and ground state.", "r²SCAN can give a metal moments that are too large, or that the real one lacks, and can choose the wrong order."], "structure": {"cell": {"a": 4.327, "c": 18.474}, "sites": [["Ba", "3a", 0, 0, 0], ["Pt", "3b", 0, 0, 0.5], ["Al", "6c", 0, 0, 0.1947]], "relaxed_in": "r²SCAN", "starting_structure": "a calculated one from the Alexandria database"}, "values": {"plasma_frequency_eV": 4.5, "rms_fermi_velocity_1e5_m_per_s": 5.97, "resistivity_times_mean_free_path_1e-16_ohm_m2": 16.5, "lowest_plasma_frequency_eV": 2.43, "highest_plasma_frequency_eV": 5.24, "resistivity_times_mean_free_path_along_best_axis_1e-16_ohm_m2": 13.0, "resistivity_times_mean_free_path_along_worst_axis_1e-16_ohm_m2": 35.4, "spin_polarisation_of_current_percent": 6}, "ground_state": {"method": "r²SCAN", "program": "dft", "energy_above_hull_meV_per_atom": 53, "magnetic_order": "ferromagnetic"}, "notes_on_the_results": {"notes": ["The plasma frequency is 5.24 eV in the ab plane and 2.43 along c, with a root mean square of 4.50.", "The resistivity times λ is 13.0 × 10⁻¹⁶ Ω m² in the ab plane and 35.4 along c, with a harmonic mean of 16.5.", "The mean plasma frequency is 3.28 eV for the majority spin and 3.09 eV for the minority spin, which add in squares. In these sums the two spins have 0.38 and 0.17 states per eV and atom, with root-mean-square velocities of 5.21 and 7.41 × 10⁵ m/s. With one relaxation time, the current's spin polarisation is 6%, in favour of the majority spin.", "The remaining notes are on the crystal's structure and ground state.", "The crystal lies 53 meV per atom above another structure of this formula, one built by analogy with a form of BaPtIn₂, in space group Cmcm."]}, "run_times": {"this_property": ["r²SCAN single point with band energies, 5 runs (4 atoms, 2,560 k-points, spin-polarised): from 11 s (bands at 264 k-points) to 20 s (bands at 320 k-points) on 16 vCPUs (AMD EPYC), summing to 76 s.", "BoltzTraP2, band interpolation and Boltzmann transport, 3 runs (4 atoms, 7 bands): from 16 s (98 irreducible k-points) to 16 s (517 irreducible k-points) on 4 vCPUs (AMD EPYC), summing to 48 s.", "Together these used 23 vCPU-minutes."]}}